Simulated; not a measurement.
{"formula": "GaSb", "space_group": "F-43m", "property": "lattice thermal conductivity", "of": {"temperature_K": 300}, "method": {"name": "the phonons' Boltzmann equation with three-phonon, four-phonon and isotope scattering, and wave-like tunnelling between branches, on forces from r²SCAN+rVV10", "program": "The DFT code, phono3py 4.13 and FourPhonon 1.3, with our own scripts for the force constants", "known_error": "In our test of r²SCAN near 300 K on 44 crystals that are bonded in three dimensions, it lay typically 13% above single crystals' measured values and 50% above polycrystals', and one in ten was off by a factor of 2."}, "notes": ["The conductivity is a mean over directions, for the perfect lattice as it is at 0 K, whether or not that survives to this temperature.", "The force constants were fitted to the forces in 76 randomly displaced supercells, with Born charges found by perturbation theory with r²SCAN.", "The strongest bonds set the cubic forces' share, which says little of a loosely held atom.", "The carriers' medians are weighted by the heat that each mode carries, and that of the free path needn't be the product of the other two. These medians follow whichever modes still carry the heat, so more scattering can raise them.", "Branches are counted from the lowest at each wavevector.", "The phonons' mesh has 9,261 wavevectors, and a listed mode's share of the heat is that of all its equivalent wavevectors together. The modes nearest Γ also stand for the longer waves that the mesh misses, so their shares, and those of the lowest frequencies, depend on the mesh. The four-phonon rates are sampled at random, so the lifetime and share of a mode that is scattered mostly that way can be far off.", "The grains' walls are taken to scatter every phonon.", "Wavevectors q are in the reciprocal axes of the conventional cell.", "The values leave out spin–orbit coupling.", "The remaining notes are on the crystal's structure and ground state.", "Without spin–orbit coupling, a narrow gap in r²SCAN+rVV10 of a compound of Sb, Te, Hg or Tl can be too wide as well as too narrow.", "With spin–orbit coupling a gap in r²SCAN+rVV10 is usually too narrow, so it needn't be nearer the real one than the gap without."], "structure": {"cell": {"a": 6.104}, "sites": [["Ga", "4a", 0, 0, 0], ["Sb", "4c", 0.25, 0.25, 0.25]], "relaxed_in": "r²SCAN+rVV10", "starting_structure": "a calculated one from the Materials Project"}, "values": {"conductivity_W_per_m_K": 38, "isotopically_pure_conductivity_W_per_m_K": 39, "conductivity_in_100_nm_grains_W_per_m_K": 11, "lattice_thermal_diffusivity_mm2_per_s": 27, "isochoric_heat_capacity_MJ_per_m3_K": 1.39, "heat_carriers": {"median_free_path_nm": 480, "median_speed_km_per_s": 2.3, "median_lifetime_ps": 250, "percent_of_heat_capacity_that_carries_half_the_heat": 1.4}, "frequency_below_which_heat_is_carried_cm-1": {"50%": 39, "90%": 78}, "percent_of_heat_by_frequency_cm-1": {"0 to 20": 8, "20 to 40": 42, "40 to 60": 27, "60 to 80": 13, "80 to 100": 4, "100 to 120": 2, "over 120": 4}, "percent_of_heat_by_branch": {"1": 29, "2": 36, "3": 34, "4": 1, "5": 0, "6": 0}, "modes_that_carry_the_most_heat": [{"branch": 3, "at": "q = (1/7, 1/21, 1/21)", "equivalent_wavevectors": 24, "frequency_cm-1": 36, "speed_km_per_s": 4.2, "lifetime_ps": 730, "percent_of_heat": 8.2}, {"branch": 3, "at": "q = (1/21, 1/21, 1/21)", "equivalent_wavevectors": 8, "frequency_cm-1": 21, "speed_km_per_s": 4.5, "lifetime_ps": 630, "percent_of_heat": 3.9}, {"branch": 3, "at": "q = (2/21, 2/21, 0)", "equivalent_wavevectors": 12, "frequency_cm-1": 32, "speed_km_per_s": 4.1, "lifetime_ps": 540, "percent_of_heat": 3.2}, {"branch": 3, "at": "q = (2/21, 0, 0)", "equivalent_wavevectors": 6, "frequency_cm-1": 21, "speed_km_per_s": 3.9, "lifetime_ps": 730, "percent_of_heat": 2.4}, {"branch": 2, "at": "q = (1/21, 1/21, 1/21)", "equivalent_wavevectors": 8, "frequency_cm-1": 10, "speed_km_per_s": 2.1, "lifetime_ps": 1600, "percent_of_heat": 2.2}, {"branch": 1, "at": "q = (1/21, 1/21, 1/21)", "equivalent_wavevectors": 8, "frequency_cm-1": 10, "speed_km_per_s": 2.1, "lifetime_ps": 1600, "percent_of_heat": 2.2}, {"branch": 2, "at": "q = (5/21, 1/7, 1/21)", "equivalent_wavevectors": 48, "frequency_cm-1": 38, "speed_km_per_s": 2.4, "lifetime_ps": 320, "percent_of_heat": 2.0}, {"branch": 1, "at": "q = (5/21, 1/7, 1/21)", "equivalent_wavevectors": 48, "frequency_cm-1": 31, "speed_km_per_s": 2.0, "lifetime_ps": 340, "percent_of_heat": 1.5}], "heat_capacity_weighted_anharmonic_linewidth_percent_of_frequency": 0.48, "cubic_forces_at_classical_thermal_displacements_percent_of_harmonic": 17, "four_phonon_percent_of_heat_carrying_phonons_scattering": 22, "tunnelling_percent_of_conductivity": 0}, "measured": ["The measured thermal conductivity of the lattice is 40 W/(m K), at 300 K (quoted by Toher et al., arXiv:1407.7789, 2014).", "Defects scatter too, so a real sample's value tends to lie below a perfect crystal's.", "Measured: thermal conductivity 0.32 W/(cm K) (zincblende, single crystal, 300 K).", "Measured: thermal conductivity 0.33 W/(cm K), or 33 W/(m K) (zincblende).", "Measured: thermal conductivity 32 W/(m K)."], "ground_state": {"method": "r²SCAN+rVV10", "program": "dft", "energy_above_hull_meV_per_atom": 0, "magnetic_order": "none"}, "notes_on_the_results": {"notes": ["The conductivity would be 32% higher without four-phonon scattering, and 1% lower in the relaxation-time approximation.", "Our own correction for the longest sound waves, which phono3py's mesh samples poorly, gives 8% of the conductivity.", "A separate calculation of its harmonic spectrum, by frozen waves, found no imaginary mode at its own wavevectors."]}, "run_times": {"this_property": ["Drawing of randomly displaced supercells: 1 s on 4 vCPUs (AMD EPYC).", "r²SCAN+rVV10 single point, 44 runs: from 13 s (24 atoms, 12 k-points) to 60 s (30 atoms, 24 k-points) on 16 vCPUs, summing to 18 min.", "r²SCAN+rVV10 single point, 36 runs: from 29 s (18 atoms, 16 k-points) to 1.9 min (26 atoms, 9 k-points) on 4 vCPUs (AMD EPYC), summing to 34 min.", "r²SCAN DFPT permittivity and Born charges with their ground state (2 atoms, 9×9×9 k-mesh, 12×12×12 k-mesh for the field's response in a reduced basis): 2.2 min on 4 vCPUs (Intel Xeon).", "phono3py and FourPhonon, phonon Boltzmann transport with three-phonon scattering and randomly sampled four-phonon processes, after a fit of force constants to given forces (2 atoms, 9,261 three-phonon q-points): 86 s on 16 vCPUs (AMD EPYC).", "Together these used 7.6 vCPU-hours."]}}